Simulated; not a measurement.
{"formula": "CeB6", "space_group": "Pm-3m", "property": "relaxed structure and ground state", "method": {"name": "optB88-vdW", "program": "VASP 6.6.1", "in_general": "The crystal is relaxed with density functional theory in VASP, a plane-wave PAW code, using optB88-vdW, a nonlocal van der Waals functional, with spin. DFT starts from a learned potential's guess (PET-MAD or PET-OMat) where that lies near the starting structure, and from the starting structure too where the guess goes far. A few collinear magnetic orders are tried wherever a moment survives, and the relaxation keeps the starting symmetry unless such an order lowers it. All this is at 0 K, for perfectly ordered crystals, without zero-point energy, spin–orbit coupling or a Hubbard U. VASP gives the energies, forces and stresses, and our own optimiser moves the atoms and the cell, with the stress corrected for the finite cutoff.", "caveats": ["A partly filled f shell can have several states, which VASP didn't search, so this one may not be the lowest. We haven't tested this functional against measurements on such crystals."]}, "notes": ["Ce's 4f electrons are in the valence. Functionals often place such levels poorly, and we haven't tested optB88-vdW on them.", "A partly filled f shell can have several states, which VASP didn't search, so this one may not be the lowest. We haven't tested this functional against measurements on such crystals."], "values": {"volume_Å3_per_atom": 10.01, "density_g_per_cm3": 4.86, "formation_energy_eV_per_atom": -0.533, "band_gap_eV": 0.0, "magnetic_order": "antiferromagnetic", "net_spin_moment_μB_per_formula_unit": 0.0, "largest_atomic_spin_moment_μB": 0.83}, "structure": {"cell": {"a": 4.123}, "sites": [["Ce", "1a", 0, 0, 0], ["B", "6f", 0.1985, 0.5, 0.5]], "relaxed_in": "optB88-vdW", "starting_structure": "a measured one from the Crystallography Open Database", "before_relaxation": {"space_group": "Pm-3m", "cell": {"a": 4.141}, "sites": [["Ce", "1a", 0, 0, 0], ["B", "6f", 0.2011, 0.5, 0.5]]}}, "measured": ["Measured at 298 K: a = 4.141 Å (Tanaka and Ōnuki, Acta Crystallographica B, 2002; COD 2103136). The relaxed volume is 1.3% smaller. In the measured cell, the relaxed fractional coordinates put every atom within 0.02 Å of its measured place."], "notes_on_the_results": {"notes": ["Relaxed CeB₆: space group Pm-3m, 7 atoms in the primitive cell, 10.01 Å³ per atom, 4.86 g/cm³", "Neighbours: Ce has 24 B at 3.03 Å. B has 5 B (1 at 1.64 and 4 at 1.76 Å) and 4 Ce at 3.03 Å.", "Formation energy: −0.533 eV per atom, from fcc Ce (space group Fm-3m) and α-rhombohedral B (space group R-3m).", "Magnetism: antiferromagnetic, with no net moment. Spins are opposed in 1/3 of the Ce–Ce pairs at 4.12 Å and in 2/3 at 5.83 Å. The spins form alternating (100) layers, 4.1 Å apart. The moments within atomic spheres, whose radii are about 0.4 of each atom's shortest bond and so grow with it, are Ce ±0.83 μB.", "This is the lowest state found from five collinear starts. On the structure relaxed from parallel spins, rougher runs with fewer k-points give the states these energies in meV per Ce, by the share of Ce–Ce pairs that are opposed: this order (1/3 at 4.12 Å), −7.4; 2/3 at 4.12 Å, −1.1; parallel, 0; all at 4.12 Å, +9.0. With each relaxed and with the full k-points, this state lies 13.1 meV per Ce below parallel spins. The list leaves out the state without moments, which lies at +27.", "Band gap (optB88-vdW): none, so it is a metal. The density of states at the Fermi level, averaged over about 0.1 eV, is 0.77 per eV per atom."]}, "run_times": {"this_calculation": ["VASP, optB88-vdW single point, 10 runs: from 18 s (7 atoms, 5×5×5 k-mesh, spin-polarised, light settings) to 2.2 min (14 atoms, 432 k-points, spin-polarised) on 16 vCPUs, summing to 9.9 min.", "The learned potential PET-OMat, finite-difference Hessian to precondition DFT's relaxation, 2 runs: 10 s (7 atoms) and 14 s (14 atoms) on 4 vCPUs (AMD EPYC).", "VASP, optB88-vdW relaxation, 2 runs (spin-polarised, 3 steps): 82 s (7 atoms, 7×7×7 k-mesh) and 6.8 min (14 atoms, 432 k-points) on 16 vCPUs (AMD EPYC).", "VASP, optB88-vdW single point with band energies (14 atoms, 432 k-points, bands at 108 k-points, spin-polarised): 3.5 min on 16 vCPUs (Intel Xeon).", "Together these used 5.8 vCPU-hours."]}}